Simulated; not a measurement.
{"material": "amorphous SiO₂/largely crystalline HfO₂ with an oxide layer of 75% Tm and 25% In", "family": "dipole layers between amorphous silica and largely crystalline hafnia", "design": {"dopant": "Tm", "codopant": "In", "share": 25}, "added_cations_1e14_per_cm2": {"In": 1.81, "Tm": 5.44}, "method": "Learned potentials made this structure. NEP89 quenched the two films, and PET-MAD relaxed them, and then, with every mass set to 25 u, melted the middle of the stack at 5000 K, held it at 3200 K for 4.5 ps, cooled it to 1400 K in 9 ps and then to 100 K, and relaxed it. r²SCAN in our DFT code at 500 eV (PAW, Γ point, dipole correction) then relaxed it for up to 12 steps, towards 0.12 eV/Å. Atoms tagged 0 stayed where the potentials put them, and those tagged 2 moved as one body. The undoped stacks' and crystalline oxides' values were calculated beforehand in our DFT code, with the same PAW files. A threshold shift is the vacuum step of a blank, which is the same stack with a layer of HfO₂, less this stack's. The learned potential is poor for open 4f shells, so it melted Lu in place of Tm, and only the DFT relaxation tells the two apart. There Tm is trivalent, with its 4f electrons held in the core, so their levels are left out of the gap.", "check_against_measurements": "This method missed its check: for six elements, differences between mean shifts were 0.32 V off, where 0.25 was allowed and predicting no change gives 0.44. That supports a large change's direction, and not its size. The other quantities are unchecked. No measured shift was compared for In. No measured shift was compared for Tm.", "limits": "There is no silicon channel, gate metal or fixed charge, and the layer was put at the interface by hand. The potentials have no explicit long-range electrostatics. PET-MAD's energies favour large dipoles more than r²SCAN's do, so it probably exaggerates differences between layers. The slab's free faces can set its gap. The melt's height is fixed by an assumed volume for each oxide, which the added thickness mostly repeats.", "note": "This is one small glass. Its step scatters from glass to glass by 0.6 to 1.2 V, depending on the layer, so only the mean of many is a prediction. A state's shares are as our DFT code divides it among the atoms, and another division would give other shares.", "caution": "Some of these results are doubtful; see the notes after them.", "zero_of_the_shifts": "The blank only adds HfO₂ to HfO₂, which should shift nothing, yet its vacuum step lies 0.26 ± 0.05 V from that of the stack with no layer, for an unknown cause. So the zero of these shifts is unsure by about that much, and those from the blank were mostly more negative than the measured ones. This layer's mean shift is negative from the blank and positive from the stack with no layer, so the calculation doesn't show which way it moves a threshold.", "threshold_shift_of_all_cells_V": {"mean": -0.171, "standard_error": 0.075, "cells": 128, "mean_from_the_stack_with_no_layer": 0.094}, "r2SCAN": {"vacuum_step_hafnia_less_silica_eV": -0.985, "slab_gap_eV": 3.705, "highest_filled_state_shares": {"Si": 0.0, "O": 0.96, "Hf": 0.04, "Tm": 0.0, "In": 0.0}, "lowest_empty_state_shares": {"Si": 0.04, "O": 0.55, "Hf": 0.04, "Tm": 0.06, "In": 0.3}, "threshold_shift_V": -1.097, "largest_force_left_eV_per_angstrom": 0.116, "dopants": {"In": {"effective_coordination_number": 4.6, "oxygen_bond_angstrom": 2.132, "share_of_its_oxygens_on_Si": 0.6, "share_of_its_oxygens_on_Hf": 0.4}, "Tm": {"effective_coordination_number": 5.19, "oxygen_bond_angstrom": 2.213, "share_of_its_oxygens_on_Si": 0.45, "share_of_its_oxygens_on_Hf": 0.5}}, "Si_O_Si_bridges": 41, "oxygens_on_one_Si": 14, "O_O_bonds": 0}, "structure_from_the_learned_potentials": {"cell_angstrom": [10.5, 10.5, 29.0], "elements": "Si Si Si O O Si O Si O O O O O Si O Si O Si O O O Si O O Si O O O O O Si Si Si O Si Si O Si O O O O Si O Si O O O O O Si Si O O O Si Si O O O Si O O Si O O O O O O O O Hf O O O Hf O O O O O O O O O O O Hf Hf O O O O Hf O Hf Hf Hf Hf Hf O O O O Hf O Hf O Hf Hf O O O O Hf O O Hf O Hf Hf Hf O O Hf Hf O Hf Hf O O O O Hf O O O O O O O O O O Tm O In O Tm O O O O Tm Tm O Tm In O Tm O O O", "tags": "10000010011110101010001000001111110011000001101000111111111011110110100012221221221222211111122111212121121212221121112221122111221221211122122111111111111111111111", "positions_angstrom": [[2.642, 5.209, 17.99], [4.351, 6.326, 8.708], [2.448, 8.462, 7.859], [2.838, 4.144, 6.019], [7.627, 9.33, 5.161], [5.653, 1.527, 7.609], [5.247, 0.63, 8.91], [7.677, 0.293, 5.856], [6.146, 0.677, 6.289], [7.428, 9.987, 13.933], [8.733, 10.402, 11.624], [4.118, 6.218, 10.305], [2.501, 7.348, 11.869], [7.079, 5.138, 5.962], [2.494, 9.391, 13.164], [1.261, 4.443, 6.269], [0.984, 2.865, 10.058], [0.442, 7.311, 6.21], [3.966, 9.464, 10.785], [1.574, 8.473, 6.476], [0.241, 3.421, 5.468], [9.214, 2.897, 5.784], [10.192, 9.999, 13.838], [8.537, 1.519, 5.125], [8.112, 7.9, 5.791], [5.745, 7.101, 8.55], [7.882, 7.853, 7.412], [10.353, 6.924, 7.661], [9.669, 4.668, 9.852], [9.684, 9.268, 9.363], [10.478, 7.867, 9.108], [9.716, 0.06, 10.368], [9.077, 5.94, 10.661], [1.691, 5.387, 10.131], [7.291, 6.694, 8.401], [4.309, 4.074, 6.698], [4.839, 8.375, 13.078], [3.238, 3.353, 12.982], [3.362, 9.729, 8.207], [4.557, 2.524, 7.01], [8.149, 4.062, 5.4], [8.451, 0.153, 7.274], [8.473, 1.536, 8.142], [10.26, 7.08, 10.535], [3.903, 10.484, 9.51], [7.405, 5.312, 7.553], [1.515, 8.325, 9.16], [3.285, 7.091, 7.774], [7.002, 2.208, 8.212], [9.685, 7.836, 5.357], [3.544, 8.663, 12.15], [8.773, 9.756, 13.1], [7.907, 6.675, 9.836], [2.918, 4.818, 12.345], [5.756, 3.949, 15.329], [6.07, 4.075, 13.714], [1.753, 1.671, 10.791], [9.129, 1.31, 9.568], [4.891, 3.269, 12.898], [4.376, 4.826, 8.132], [2.797, 5.885, 11.17], [5.896, 5.739, 13.648], [8.441, 5.648, 12.05], [0.696, 4.307, 9.449], [0.984, 4.418, 7.889], [2.94, 1.214, 9.823], [0.605, 7.984, 15.424], [9.368, 2.627, 7.382], [6.009, 2.888, 18.497], [7.318, 6.586, 5.227], [1.026, 5.926, 5.631], [5.529, 4.662, 5.772], [2.249, 0.518, 18.108], [3.786, 6.354, 22.052], [6.273, 1.108, 23.812], [3.786, 9.854, 22.054], [7.354, 2.749, 19.786], [6.316, 6.355, 21.855], [1.068, 6.35, 21.876], [4.898, 4.562, 20.233], [6.272, 4.606, 23.809], [3.474, 1.101, 23.872], [9.007, 2.945, 18.665], [8.713, 8.102, 23.875], [1.028, 4.601, 23.832], [6.273, 8.111, 23.805], [9.042, 2.848, 22.06], [0.258, 5.943, 13.871], [9.424, 9.861, 19.368], [4.222, 8.036, 18.015], [5.157, 8.029, 20.124], [10.341, 4.615, 20.254], [5.058, 0.624, 15.426], [6.315, 9.862, 21.851], [2.325, 6.352, 23.455], [3.679, 1.898, 17.704], [9.284, 6.252, 19.686], [10.458, 6.143, 15.911], [10.16, 1.099, 22.355], [9.628, 2.634, 16.833], [7.566, 9.853, 23.44], [3.649, 9.754, 18.774], [1.07, 9.853, 21.874], [7.614, 0.475, 19.508], [2.349, 1.638, 19.844], [2.324, 2.85, 23.455], [8.69, 9.183, 17.275], [10.157, 4.599, 22.358], [0.482, 9.989, 18.189], [7.566, 6.352, 23.442], [2.325, 9.852, 23.456], [9.042, 9.85, 22.058], [3.742, 7.767, 16.119], [5.053, 1.201, 20.255], [6.317, 2.851, 21.852], [0.678, 2.821, 19.695], [2.129, 0.008, 16.115], [6.039, 9.257, 17.813], [7.565, 2.849, 23.441], [3.473, 8.102, 23.871], [4.904, 4.604, 22.336], [4.049, 2.818, 19.416], [6.063, 6.141, 19.759], [1.07, 2.846, 21.873], [3.788, 2.853, 22.056], [7.655, 7.478, 17.113], [5.85, 9.974, 19.687], [5.819, 6.494, 17.704], [4.903, 8.106, 22.334], [4.905, 1.104, 22.335], [9.804, 4.105, 15.59], [1.029, 8.103, 23.832], [8.712, 4.599, 23.873], [9.358, 6.36, 17.725], [10.158, 8.102, 22.357], [7.647, 4.876, 19.914], [10.146, 1.086, 20.231], [7.633, 7.454, 19.308], [1.029, 1.103, 23.832], [8.715, 1.098, 23.874], [0.838, 2.18, 17.678], [9.043, 6.351, 22.063], [3.472, 4.603, 23.87], [3.171, 6.548, 18.738], [8.394, 6.457, 15.398], [6.941, 10.344, 15.964], [3.802, 4.652, 16.989], [8.952, 4.828, 13.807], [6.4, 8.083, 15.551], [5.008, 5.978, 15.735], [2.363, 4.071, 19.141], [1.311, 5.469, 17.162], [9.997, 8.107, 20.197], [7.506, 3.459, 13.437], [0.006, 9.912, 16.01], [3.676, 9.587, 14.954], [2.462, 2.19, 12.142], [4.239, 2.594, 15.858], [6.865, 7.639, 13.549], [2.814, 3.226, 14.503], [0.586, 7.956, 13.255], [0.706, 0.426, 10.938], [8.806, 8.116, 12.881], [8.85, 1.04, 16.08]]}, "structure_after_r2SCAN": {"cell_angstrom": [10.5, 10.5, 29.0], "elements": "Si Si Si O O Si O Si O O O O O Si O Si O Si O O O Si O O Si O O O O O Si Si Si O Si Si O Si O O O O Si O Si O O O O O Si Si O O O Si Si O O O Si O O Si O O O O O O O O Hf O O O Hf O O O O O O O O O O O Hf Hf O O O O Hf O Hf Hf Hf Hf Hf O O O O Hf O Hf O Hf Hf O O O O Hf O O Hf O Hf Hf Hf O O Hf Hf O Hf Hf O O O O Hf O O O O O O O O O O Tm O In O Tm O O O O Tm Tm O Tm In O Tm O O O", "tags": "10000010011110101010001000001111110011000001101000111111111011110110100012221221221222211111122111212121121212221121112221122111221221211122122111111111111111111111", "positions_angstrom": [[2.609, 4.904, 18.038], [4.351, 6.326, 8.708], [2.448, 8.462, 7.859], [2.838, 4.144, 6.019], [7.627, 9.33, 5.161], [5.653, 1.527, 7.609], [5.27, 0.592, 8.899], [7.677, 0.293, 5.856], [6.146, 0.677, 6.289], [7.46, 9.799, 14.017], [8.749, 10.311, 11.695], [4.115, 6.174, 10.299], [2.494, 7.25, 11.872], [7.079, 5.138, 5.962], [2.548, 9.269, 13.194], [1.261, 4.443, 6.269], [1.012, 2.718, 9.904], [0.442, 7.311, 6.21], [4.02, 9.318, 10.778], [1.574, 8.473, 6.476], [0.241, 3.421, 5.468], [9.214, 2.897, 5.784], [10.205, 9.788, 13.9], [8.537, 1.519, 5.125], [8.112, 7.9, 5.791], [5.745, 7.101, 8.55], [7.882, 7.853, 7.412], [10.353, 6.924, 7.661], [9.681, 4.561, 9.842], [9.653, 9.199, 9.404], [10.48, 7.824, 9.121], [9.677, 0.0, 10.396], [9.087, 5.836, 10.647], [1.706, 5.219, 10.22], [7.291, 6.694, 8.401], [4.309, 4.074, 6.698], [4.86, 8.171, 13.088], [3.232, 3.272, 13.012], [3.362, 9.729, 8.207], [4.557, 2.524, 7.01], [8.149, 4.062, 5.4], [8.451, 0.153, 7.274], [8.473, 1.536, 8.142], [10.279, 6.973, 10.51], [3.96, 10.401, 9.542], [7.405, 5.312, 7.553], [1.51, 8.31, 9.159], [3.285, 7.091, 7.774], [7.002, 2.208, 8.212], [9.685, 7.836, 5.357], [3.577, 8.537, 12.162], [8.784, 9.595, 13.146], [7.918, 6.594, 9.831], [3.042, 4.779, 12.412], [5.757, 3.651, 15.348], [6.074, 3.83, 13.738], [1.739, 1.6, 10.791], [9.067, 1.247, 9.592], [4.872, 3.06, 12.914], [4.376, 4.826, 8.132], [2.831, 5.788, 11.197], [5.923, 5.499, 13.718], [8.478, 5.495, 12.043], [0.706, 4.211, 9.442], [0.984, 4.418, 7.889], [3.024, 1.113, 9.975], [0.592, 7.742, 15.474], [9.368, 2.627, 7.382], [6.003, 2.591, 18.65], [7.318, 6.586, 5.227], [1.026, 5.926, 5.631], [5.529, 4.662, 5.772], [2.274, 0.23, 18.173], [3.725, 6.036, 22.138], [6.212, 0.79, 23.897], [3.725, 9.536, 22.14], [7.38, 2.446, 19.896], [6.255, 6.037, 21.94], [1.008, 6.032, 21.961], [4.84, 4.277, 20.323], [6.212, 4.288, 23.894], [3.413, 0.783, 23.958], [8.979, 2.677, 18.702], [8.652, 7.784, 23.96], [0.967, 4.283, 23.917], [6.212, 7.793, 23.89], [8.982, 2.53, 22.146], [0.231, 5.732, 13.906], [9.424, 9.567, 19.43], [4.21, 7.724, 18.088], [5.12, 7.71, 20.198], [10.297, 4.297, 20.334], [5.056, 0.38, 15.523], [6.254, 9.543, 21.936], [2.264, 6.034, 23.541], [3.682, 1.632, 17.792], [9.259, 5.943, 19.754], [10.422, 5.907, 15.966], [10.1, 0.781, 22.441], [9.633, 2.414, 16.882], [7.505, 9.535, 23.525], [3.679, 9.466, 18.817], [1.009, 9.535, 21.96], [7.589, 0.164, 19.598], [2.313, 1.33, 19.918], [2.264, 2.532, 23.54], [8.698, 8.933, 17.373], [10.097, 4.281, 22.443], [0.509, 9.7, 18.289], [7.505, 6.034, 23.528], [2.264, 9.534, 23.541], [8.982, 9.532, 22.144], [3.737, 7.482, 16.191], [4.985, 0.863, 20.347], [6.257, 2.533, 21.938], [0.65, 2.516, 19.762], [2.161, -0.265, 16.178], [6.06, 8.926, 17.9], [7.505, 2.531, 23.527], [3.412, 7.784, 23.957], [4.843, 4.286, 22.421], [4.028, 2.518, 19.528], [6.038, 5.825, 19.839], [1.009, 2.528, 21.958], [3.728, 2.535, 22.142], [7.621, 7.243, 17.208], [5.824, 9.662, 19.777], [5.802, 6.202, 17.762], [4.842, 7.788, 22.419], [4.845, 0.786, 22.421], [9.764, 3.886, 15.613], [0.968, 7.785, 23.918], [8.651, 4.281, 23.958], [9.323, 6.088, 17.789], [10.098, 7.784, 22.443], [7.623, 4.569, 20.026], [10.09, 0.806, 20.31], [7.6, 7.135, 19.39], [0.969, 0.785, 23.918], [8.655, 0.78, 23.959], [0.815, 1.879, 17.723], [8.982, 6.033, 22.148], [3.411, 4.285, 23.956], [3.125, 6.251, 18.784], [8.362, 6.276, 15.442], [6.953, 10.115, 16.058], [3.783, 4.369, 17.037], [8.975, 4.588, 13.782], [6.378, 7.892, 15.613], [4.999, 5.697, 15.782], [2.337, 3.763, 19.19], [1.272, 5.166, 17.204], [9.948, 7.808, 20.276], [7.512, 3.242, 13.412], [0.026, 9.679, 16.091], [3.735, 9.309, 15.011], [2.324, 2.225, 12.156], [4.176, 2.356, 15.915], [6.912, 7.409, 13.64], [2.81, 3.131, 14.533], [0.578, 7.76, 13.299], [0.679, 0.372, 10.93], [8.809, 7.963, 12.877], [8.872, 0.801, 16.172]]}, "notes_on_the_results": {"known_limit": "Where our DFT code holds a lanthanide's 4f shell in the core, it uses pslibrary's PAW files with an added f projector. That projector was set by agreement with VASP, so a repeat in VASP isn't wholly independent. "}, "run_times": ["melt and quench of 2 cells with the learned potential PET-MAD, 64 runs (164 atoms): 2,062 to 6,628 s each on 4 vCPUs (AMD EPYC, Intel Xeon).", "r²SCAN relaxation in our DFT code, 128 runs (164 atoms): 166 to 1,168 s each on 16 vCPUs (AMD EPYC, Intel Xeon).", "HSE06 single point in our DFT code, 4 runs (164 atoms): 522 to 1,091 s each on 16 vCPUs (AMD EPYC, Intel Xeon)."]}